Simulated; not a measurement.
{"formula": "Nb3Fe8Ga", "space_group": "R3m", "property": "relaxed structure and formation energy", "method": {"name": "r²SCAN", "program": "dft", "known_error": "On magnetic metals in our tests, it missed measured formation enthalpies by 0.08 eV per atom and volumes by 2% on average. Its competing phases and elements may have used any of our builds. Put on one zero, their energies agreed within 0.13 meV per atom in nine of ten, but about one magnetic run in fifty ended in another state."}, "notes": ["A learned potential took the relaxation's first steps, and DFT finished it. No distortion of lower symmetry was looked for, except any that an order of spins or orbitals brings, so the crystal may be unstable against one.", "The hull is built from a list of measured and predicted phases of these elements, in the same method. Most of those were relaxed by a learned potential and then loosely by DFT, which in a few left the potential's cell as it was.", "In our tests the cohesive energies of 22 transition metals missed by 0.4 eV per atom on average, and a compound carries its elements' errors in proportion.", "The states at the Fermi level are averaged over about 0.1 eV.", "A label such as Nb1 counts that element's sites, in the structure's order.", "The formation energy is relative to bcc Nb, ferromagnetic bcc Fe and α-Ga.", "Our list of phases has no other structure of this formula, so none was compared.", "r²SCAN puts the magnetic metals Cr, Fe and Co too low in energy beside many of their compounds, so one that has been made can seem unstable, most of all where that element is among its competing phases. In our tests, the formation energies of CoSb, Co₂P, Zr₂Co, HfCo₂, FeGe, FeSi and Cr₃Si lay about 0.1 to 0.2 eV per atom above measured ones, but those of Pt's alloys with Cr or Fe (CrPt₃, FePt, FePt₃ and Fe₃Pt) lay about as far below.", "r²SCAN can give a metal moments that are too large, or that the real one lacks, and can choose the wrong order."], "structure": {"cell": {"a": 4.831, "c": 23.72}, "sites": [["Nb", "3a", 0, 0, 0], ["Nb", "3a", 0, 0, 0.1269], ["Nb", "3a", 0, 0, 0.505], ["Fe", "3a", 0, 0, 0.3146], ["Fe", "3a", 0, 0, 0.8146], ["Fe", "9b", 0.1668, 0.8332, 0.3976], ["Fe", "9b", 0.1672, 0.8328, 0.8982], ["Ga", "3a", 0, 0, 0.6282]], "relaxed_in": "r²SCAN", "before_relaxation": {"source": "a calculated one from the Alexandria database", "space_group": "R3m", "cell": {"a": 4.812, "c": 23.469}, "sites": [["Nb", "3a", 0, 0, 0], ["Nb", "3a", 0, 0, 0.1265], ["Nb", "3a", 0, 0, 0.506], ["Fe", "3a", 0, 0, 0.3148], ["Fe", "3a", 0, 0, 0.8147], ["Fe", "9b", 0.1665, 0.8335, 0.3984], ["Fe", "9b", 0.1668, 0.8332, 0.8981], ["Ga", "3a", 0, 0, 0.6296]]}}, "values": {"formation_energy_eV_per_atom": -0.046, "energy_above_hull_meV_per_atom": 62, "cohesive_energy_eV_per_atom": 5.0, "band_gap_eV": 0.0, "states_at_fermi_level_per_eV_per_atom": 0.79, "unenhanced_sommerfeld_coefficient_mJ_per_K2_per_mol_of_atoms": 1.85, "density_g_per_cm3": 8.26, "volume_Å3_per_atom": 13.32, "magnetic_order": "ferrimagnetic", "kind_of_order_is_decided_in_this_method": true, "net_moment_μB_per_formula_unit": 15.97, "dimensions_of_bonding": 3, "is_polar": true, "nearest_neighbours_Å": {"Fe–Fe": 2.41, "Nb–Fe": 2.79, "Fe–Ga": 2.81}, "neighbours": {"Nb1": "12 Fe (3 at 2.79, 3 at 2.82 and 6 at 2.86 Å), 3 Ga at 2.93 Å and 1 Nb at 3.01 Å", "Nb2": "12 Fe (3 at 2.83, 6 at 2.84 and 3 at 2.85 Å) and 4 Nb (3 at 2.99 and 1 at 3.01 Å)", "Nb3": "12 Fe (6 at 2.80, 3 at 2.85 and 3 at 2.91 Å), 1 Ga at 2.92 Å and 3 Nb at 2.99 Å", "Fe1": "6 Fe at 2.41 Å, 3 Nb at 2.82 Å and 3 Ga at 2.83 Å [icosahedron]", "Fe2": "6 Fe at 2.43 Å and 6 Nb (3 at 2.83 and 3 at 2.85 Å) [icosahedron]", "Fe3": "6 Fe (3 at 2.41, 2 at 2.42 and 1 at 2.43 Å), 1 Ga at 2.81 Å and 5 Nb (2 at 2.84, 2 at 2.86 and 1 at 2.91 Å) [icosahedron]", "Fe4": "6 Fe (3 at 2.41, 2 at 2.42 and 1 at 2.43 Å), 4 Nb (1 at 2.79, 2 at 2.80 and 1 at 2.85 Å) and 2 Ga at 2.84 Å [icosahedron]", "Ga": "12 Fe (3 at 2.81, 3 at 2.83 and 6 at 2.84 Å) and 4 Nb (1 at 2.92 and 3 at 2.93 Å)"}, "lowest_mixture_of_other_formulas": [{"formula": "NbFe5", "space_group": "F-43m", "share_of_atoms": 0.75, "formation_energy_eV_per_atom": -0.019, "structure_is_from": "Alexandria"}, {"formula": "Nb3Ga2", "space_group": "P4/mbm", "share_of_atoms": 0.208, "formation_energy_eV_per_atom": -0.449, "structure_is_from": "the Materials Project"}, {"formula": "Fe", "share_of_atoms": 0.042}], "energy_above_that_mixture_meV_per_atom": 62}, "notes_on_the_results": {"notes": ["The relaxed crystal is itself among the listed phases, one from Alexandria."]}, "run_times": {"relaxation_and_ground_state": ["The learned potential PET-OMat, first guess at the structure, which DFT may not use (12 atoms): 7 s on 4 vCPUs (AMD EPYC).", "r²SCAN single point, 3 runs (12 atoms, spin-polarised): from 66 s (64 k-points) to 2.2 min (256 k-points, light settings) on 4 vCPUs (Intel Xeon), summing to 5.0 min.", "r²SCAN relaxation, 4 runs (spin-polarised): from 28 s (12 atoms, 256 k-points, 5 steps) to 58 s (24 atoms, 128 k-points, 6 steps) on 16 vCPUs (Intel Xeon), summing to 2.8 min.", "r²SCAN single point, 14 runs (12 atoms, 256 k-points, light settings): from 35 s to 93 s (spin-polarised) on 4 vCPUs (Intel Xeon), summing to 15 min.", "r²SCAN single point, 14 runs (spin-polarised): from 10 s to 55 s (both of those: 24 atoms, 128 k-points, light settings) on 16 vCPUs, summing to 7.3 min.", "r²SCAN single point with band energies (12 atoms, 784 k-points, bands at 154 k-points, spin-polarised): 36 s on 16 vCPUs (AMD EPYC).", "Together these used 4.2 vCPU-hours."]}}